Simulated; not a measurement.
{"formula": "NaMnPaS4", "space_group": "Imma", "property": "effective masses", "method": {"name": "r²SCAN without spin–orbit coupling or phonons, as the bare bands' conductivity masses, averaged over each edge's carriers at 300 K", "program": "The DFT code and BoltzTraP2 26.3.1"}, "notes": ["A carrier's mass is the harmonic mean over directions.", "The distance to the next band is the least at one k-point, among the states within 0.1 eV of the edge.", "The moments are held in their order, which a real crystal may have lost at 300 K. Another order, even of nearly the same energy, can halve or double a heavy mass.", "Values are capped at 50 mₑ. A heavier mass is only rough, and the interpolation's noise can make it far too light.", "In reality an actinide's 5f bands are much changed by spin–orbit coupling and by correlation, which are left out, so the figures for any edge that is made of them are only a rough guide.", "The remaining notes are on the crystal's structure and ground state.", "Few compounds of Pa have been made, so a missing competing phase is likelier than usual.", "With spin–orbit coupling a gap in r²SCAN is usually too narrow, so it needn't be nearer the real one than the gap without.", "r²SCAN can choose the wrong magnetic order, or give one to a crystal that really has none."], "caution": "Some of these results are doubtful; see the notes after them.", "values": {"electron_mass_mₑ": 9.2, "electron_masses_by_direction_mₑ": {"along b": 3.6, "along a": 29, "along c": "over 50"}, "electron_density_of_states_mass_mₑ": 12, "effective_density_of_conduction_states_at_300_K_per_cm3": 1.1e+21, "distance_to_the_next_conduction_band_of_its_spin_eV": 0.0, "hole_mass_mₑ": 2.1, "hole_masses_by_direction_mₑ": {"along a": 0.8, "along b": 6.7, "along c": 36}, "hole_density_of_states_mass_mₑ": 4.1, "effective_density_of_valence_states_at_300_K_per_cm3": 2.1e+20, "distance_to_the_next_valence_band_of_its_spin_eV": 0.0}, "structure": {"cell": {"a": 7.739, "b": 8.389, "c": 10.373}, "sites": [["Na", "4e", 0, 0.25, 0.6612], ["Mn", "4c", 0.25, 0.25, 0.25], ["Pa", "4a", 0, 0, 0], ["S", "8h", 0, 0.0477, 0.2472], ["S", "8i", 0.2186, 0.25, 0.9938]], "relaxed_in": "r²SCAN", "starting_structure": "a calculated one from the Alexandria database"}, "ground_state": {"method": "r²SCAN", "program": "dft", "energy_above_hull_meV_per_atom": 43, "magnetic_order": "antiferromagnetic"}, "notes_on_the_results": {"notes": ["Electrons: 3.65 mₑ along b, 29.1 along a and 63 along c, with a harmonic mean of 9.25. Their density-of-states mass, with all bands and valleys, is 12.1 mₑ. At the edge's own wavevector, the next band of its spin lies 0.03 eV higher. Among the states within 0.1 eV of the edge, that vertical distance falls to zero.", "The gap of these bands, 1.11 eV, is well under HSE06's, 2.21, so their edges may be other states than the real ones, or have other shapes.", "The magnetic cell is twice as large as the crystal's primitive cell. That folds the bands, so the next band can be the same one, brought from another wavevector.", "The remaining notes are on the crystal's structure and ground state.", "Without a U, the gap in r²SCAN of a compound with moments on an open d shell can be several times too narrow."], "on_the_method": {"known_error": "We have no test on magnets or on bands as narrow as its electrons', whose masses depend strongly on the functional, and whose real carriers often hop as small polarons."}}, "run_times": {"this_property": ["r²SCAN single point with band energies, 7 runs (28 atoms, 64 k-points, spin-polarised): from 58 s to 4.1 min (both of those: bands at 160 k-points) on 16 vCPUs, summing to 16 min.", "BoltzTraP2, band interpolation and Boltzmann transport (28 atoms, 40 bands, 334 irreducible k-points): 5 s on 4 vCPUs (AMD EPYC).", "Together these used 4.4 vCPU-hours."]}}